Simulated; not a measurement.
{"fragment": "Co(EtCp)2", "formula": "CoC14H18", "abbreviations": {"EtCp": "ethylcyclopentadienyl, C7H9"}, "face": "CoSi₂(110)", "about": "Part of a network of reactions for the thermal atomic layer deposition of CoSi2 on itself. The slab was cut from the crystal at rev-vdW-DF2's lattice (a = 5.349 Å), and is 7.6 Å thick, with its lowest 60% of atoms held and Co and Si outermost. In rev-vdW-DF2 its surface energy is 16% above that of the lowest face that was tried, (111), at chemical potentials midway between those of the film's equilibria with its two neighbouring solids. In rev-vdW-DF2's tests of this slab with Cl, CO and an adatom, a finer k-mesh than the energies' moved an energy of adsorption by up to 0.03 eV (1.8%), a wider cell (where the site was the same) by 0.02 eV (1.3%), and more held layers by 0.03 eV (1.8%), where the percentages are of those energies' mean size.", "method": "Plane-wave PAW DFT. rev-vdW-DF2 made the structures and vibrations, from starts that learned potentials proposed, and r²SCAN+rVV10, optB88-vdW and RPBE are single points on those structures. optB88-vdW is close kin to rev-vdW-DF2, so their agreement shows little, and RPBE has no dispersion, so it binds large fragments too weakly. A star marks what is adsorbed. Each fragment is alone in its cell on a clean face, where a film that grows is crowded and rough. Energies are electronic, with no zero-point energy unless they say so. The slab is Co40Si80, with its lowest 72 atoms held, in a cell of 1.62 nm² by 27.5 Å, with a dipole correction. Its k-mesh is 2×2 shifted for structures and 2×2 shifted for energies, which are extrapolated from a Gaussian smearing of 0.2 eV. Each energy had a search for lower electronic states. rev-vdW-DF2's also tested for a magnet, and the other methods have spin only where it found one. Free molecules and solids were relaxed in rev-vdW-DF2 too, in cells and meshes of their own, and each method has one cutoff for them and the slab. Atoms count as bonded within 1.22 times the sum of their covalent radii plus 0.1 Å, and hollows of different stacking aren't told apart. Wavenumbers are with the slab held still, so by the reduced mass the stretch of a bond to one of its atoms is too low, by up to about half where that atom is much the lighter.", "search": "The learned potential PET-MAD relaxed 112 starts, which were made by bringing the free molecule down onto the face, so a form that lies behind a barrier isn't among them. It then tried 96 changes to the lowest. Another learned potential relaxed 144 more starts. DFT relaxed 4 of the proposed structures. Its metal stayed off the slab. ", "known_errors": ["Against 9 binding energies of H, O and small molecules on Ru, Rh and Ir, derived from measurements, the mean absolute error was 0.33 eV (29% of the mean size) in rev-vdW-DF2, 0.49 (43%) in r²SCAN+rVV10, 0.33 (29%) in optB88-vdW and 0.29 (25%) in RPBE. In rev-vdW-DF2, all of them were too strong. RPBE's error is mostly that of NH₃ and two alkanes, which it binds too weakly or not at all. In rev-vdW-DF2, 7 differences between them of over 0.2 eV (0.61 on average) were 25% off, and 100% had the right sign. So rev-vdW-DF2 missed our pass mark (0.2 eV and 25%, with differences under 50% off and 85% right in sign). Trends between faces are barely tested. No measured case had a halogen, a precursor or a large ligand, or was on Mo or a compound.", "In all 26 whole reactions that were checked against tabulated enthalpies (of metal halides, carbonyls and RuO₄), all four methods put the way from the gaseous precursor to the film too far uphill, by a mean 1.6 to 1.9 eV a molecule (47% to 57% of the mean size). Their spread doesn't show this error, and how it's shared among the steps is unknown.", "A random 75 early fragments were searched again, about three times as hard and from another seed. In rev-vdW-DF2 that found a state over 0.1 eV lower (3% of a mean formation energy) in 6 of them, by at most 0.8 eV. The larger ones among them had had about 50 to 65 starts on PET-MAD, where later ones have 112."], "adsorption_energy_eV": {"reaction": "Co(EtCp)2(g) → Co(EtCp)2*", "unpaired_electrons_in_the_gas": 1, "rev-vdW-DF2": -1.75, "r²SCAN+rVV10": -1.74, "optB88-vdW": -1.89, "RPBE": -0.47, "range": "1.42 eV, 97% of their mean size (0.15 eV without RPBE)", "signs": "agree"}, "formation_energy_eV": {"reaction": "Co(solid) + 14 CH4(g) → Co(EtCp)2* + 19 H2(g)", "rev-vdW-DF2": 12.78, "r²SCAN+rVV10": 14.56, "optB88-vdW": 12.6, "RPBE": 16.1, "range": "3.50 eV, 25% of their mean size (1.96 eV without RPBE)", "signs": "agree"}, "desorption": {"about": "Whole, by detailed balance with an ideal gas, assuming that every collision sticks with no barrier, on 15 sites a nm². It may react sooner. The adsorbate's atoms vibrate harmonically on a rigid slab, with imaginary modes and those under 50 cm⁻¹ raised to that, which understates the entropy of what is loosely bound.", "°C": [200, 300, 400], "rev-vdW-DF2_zero_point_change_on_adsorbing_eV": 0.1, "free_energy_of_adsorption_at_10_Pa_eV": {"rev-vdW-DF2": [-0.2, 0.11, 0.41], "r²SCAN+rVV10": [-0.19, 0.12, 0.42], "optB88-vdW": [-0.33, -0.03, 0.28]}, "log10_rate_constant_per_s": {"rev-vdW-DF2": [1.6, 4.6, 6.7], "r²SCAN+rVV10": [1.7, 4.7, 6.8], "optB88-vdW": [0.2, 3.4, 5.7], "range": [1.5, 1.3, 1.1]}, "unbound_at_this_structure_or_too_weakly_bound_for_a_rate_in": ["RPBE"]}, "in_rev-vdW-DF2": {"bonded": "no bond to the slab", "bonds_to_the_slab_Å": "none, and the nearest contact is 2.86 Å", "own_bonds_Å": {"C2–C6": 1.54, "Co1–C9": 2.07, "C6–C9": 1.49, "Co1–C10": 2.04, "C9–C10": 1.44, "Co1–C12": 2.03, "C10–C12": 1.43, "Co1–C14": 2.04, "C12–C14": 1.43, "Co1–C16": 2.06, "C9–C16": 1.43, "C14–C16": 1.43, "C18–C22": 1.54, "Co1–C25": 2.07, "C22–C25": 1.49, "Co1–C26": 2.04, "C25–C26": 1.44, "Co1–C28": 2.03, "C26–C28": 1.43, "Co1–C30": 2.04, "C28–C30": 1.43, "Co1–C32": 2.06, "C25–C32": 1.43, "C30–C32": 1.43}, "bader_charge_e": 0.6, "bader_charges_e": {"Co1": 0.71, "C2": 0.03, "C6": 0.07, "C9": -0.07, "C10": -0.11, "C12": -0.1, "C14": -0.09, "C16": -0.1, "C18": 0.03, "C22": 0.07, "C25": -0.07, "C26": -0.11, "C28": -0.1, "C30": -0.09, "C32": -0.1}, "work_function_eV": {"clean": 5.1, "with_it": 3.15}, "largest_move_of_a_slab_atom_Å": 0.03, "wavenumbers_cm-1": "25 28 35 47 52 55 67 86 97 101 128 168 193 214 215 236 256 316 328 356 377 436 450 459 496 530 577 593 594 648 669 768 777 813 815 826 835 837 855 869 878 889 889 908 909 958 961 1006 1010 1025 1026 1027 1031 1032 1037 1043 1048 1193 1199 1220 1222 1244 1250 1288 1296 1334 1347 1348 1355 1362 1366 1387 1388 1418 1427 1437 1438 1441 1442 1463 1463 2900 2904 2937 2940 2957 2961 3007 3007 3015 3015 3107 3107 3122 3122 3126 3127 3143 3144", "poses_and_their_eV_above_it_on_the_structures_mesh": [["no bond to the slab", 0.0], ["no bond to the slab", 0.06], ["no bond to the slab", 0.09], ["no bond to the slab", 0.12]], "structure_Å": "Co1 0.00 0.00 4.38; C2 -4.42 -0.83 3.84; H3 -4.30 -1.66 3.13; H4 -5.32 -0.27 3.56; H5 -4.56 -1.25 4.84; C6 -3.19 0.10 3.80; H7 -3.10 0.55 2.80; H8 -3.33 0.93 4.52; C9 -1.94 -0.66 4.12; C10 -1.44 -0.99 5.42; H11 -1.86 -0.65 6.37; C12 -0.27 -1.80 5.27; H13 0.35 -2.19 6.07; C14 -0.04 -1.97 3.86; H15 0.79 -2.51 3.40; C16 -1.07 -1.27 3.17; H17 -1.15 -1.18 2.08; C18 -0.61 4.45 3.86; H19 0.20 4.60 3.13; H20 -1.43 5.14 3.59; H21 -0.23 4.73 4.85; C22 -1.11 3.00 3.83; H23 -1.53 2.77 2.83; H24 -1.93 2.87 4.56; C25 0.01 2.05 4.13; C26 0.50 1.67 5.43; H27 0.05 1.96 6.38; C28 1.64 0.82 5.25; H29 2.21 0.35 6.05; C30 1.85 0.67 3.85; H31 2.62 0.05 3.37; C32 0.86 1.42 3.16; H33 0.73 1.48 2.08"}, "run_times": ["a search for a fragment's poses with the learned potential PET-MAD (153 atoms): 2,280 s on 16 vCPUs (Intel Xeon).", "relaxations with a learned potential, and not DFT (153 atoms): 39 s on one shared H100.", "rev-vdW-DF2 relaxation of a slab, 5 runs (120 to 153 atoms): 55 to 695 s each on 16 vCPUs (AMD EPYC, Intel Xeon).", "rev-vdW-DF2 single point on a slab, with a search for lower electronic states, 3 runs (120 to 153 atoms): 70 to 557 s each on 16 vCPUs (AMD EPYC, Intel Xeon).", "r²SCAN+rVV10 single point on a slab, with a search for lower electronic states, 2 runs (120 to 153 atoms): 239 to 503 s each on 16 vCPUs (AMD EPYC, Intel Xeon).", "optB88-vdW single point on a slab, with a search for lower electronic states, 2 runs (120 to 153 atoms): 33 to 70 s each on 16 vCPUs (AMD EPYC).", "RPBE single point on a slab, with a search for lower electronic states, 2 runs (120 to 153 atoms): 49 to 107 s each on 16 vCPUs (AMD EPYC, Intel Xeon).", "rev-vdW-DF2 force constants of an adsorbate by finite differences in the DFT code, 6 runs (153 atoms): 743 to 3,057 s each on 16 vCPUs (AMD EPYC, Intel Xeon)."]}